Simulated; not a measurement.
{"formula": "Ag3VSe3S", "space_group": "R3m", "property": "point defect", "of": {"defect": "F on Se's site"}, "method": {"name": "HSE06 supercell at one k-point, with the atoms held where r²SCAN+rVV10 left them after a search in PBEsol, and corrected for its size", "program": "VASP 6.6.1, with our DFT code for the band gap and the permittivities, and pydefect 0.10.1 for the correction"}, "notes": ["Charges from +1 to −1 were calculated, in a supercell of 48 atoms whose images lie 10.3 Å apart. There, at one mean-value k-point, away from Γ, VASP relaxed eleven defect structures with PBEsol, and then, with r²SCAN+rVV10, the best at each charge that the defect held. A relaxation stops, often at its first step in the second functional, once it is predicted to gain under 4 meV more in the first or 8 meV in the second, and that gain is counted. One that runs out of steps may have up to 50 meV left. The size correction (after Kumagai and Oba) uses a static permittivity of 6.5 to 6.9 by axis.", "The remaining notes are on the crystal's structure and ground state.", "r²SCAN+rVV10 puts Cu's and Ag's filled d levels too high, so such a compound's gap is typically 0.6 to 1.1 eV too narrow, and can close."], "caution": "Some of these results are doubtful; see the notes after them.", "values": {"host_band_gap_eV": 1.55, "stable_charges": [0], "further_charges_may_be_stable": true, "transition_levels": []}, "structure": {"cell": {"a": 8.378, "c": 10.852}, "sites": [["Ag", "9b", 0.1674, 0.8326, 0], ["V", "3a", 0, 0, 0.1655], ["Se", "9b", 0.1562, 0.8438, 0.2374], ["S", "3a", 0, 0, 0.9614]], "relaxed_in": "r²SCAN+rVV10", "starting_structure": "a calculated one from the Open Quantum Materials Database"}, "ground_state": {"method": "r²SCAN+rVV10", "program": "our DFT code", "energy_above_hull_meV_per_atom": 92, "magnetic_order": "none"}, "notes_on_the_results": {"notes": ["VASP then ran HSE06 on three of the defect's structures and on the perfect cell, with the atoms held. Those are the states that were stable in r²SCAN or might become so, and the hybrid hasn't tested any other charge. The valence-band top is the perfect cell's highest level, moved by r²SCAN's step from its k-point to the true top, and the gap of 1.5 eV is HSE06's by our DFT code.", "The defect is neutral at every Fermi level, with no level found in the gap. No positive state was found to be stable in the gap (though the crossing (+1/0) lies only 0.28 eV inside the valence band). No negative state was found to be stable in the gap (though the crossing (0/−1) lies only 0.46 eV inside the conduction band).", "Counting from the valence-band top, the study from r²SCAN+rVV10's energies, in the same gap, has (+1/0) at 0.11 eV.", "At a charge of 0, with one unpaired electron and 86% of the atoms' spin on one V, it has 1 V at 1.79 Å, where Se had 1 V at 2.40 Å and 3 Ag at 2.57 Å (of which 3 Ag are now 3.03 to 3.19 Å away), and lies 0.8 Å off the site, and 3 Ag atoms have moved 0.7 to 0.8 Å away from the defect's site.", "In our runs such a defect very seldom keeps an odd electron at every Fermi level, so another stable charge and its level may well have been missed. Only the nearest neighbours are listed, so longer bonds may be left out."], "on_the_method": {"known_error": "Twenty donors' levels were 0.13 eV from measured ones on average, but the eight deeper than 0.1 eV were 0.3 off and the worst 1.2."}}, "run_times": {"this_property": ["Our DFT code, r²SCAN single point, 2 runs (8 atoms): 10 s (54 k-points) and 15 s (196 k-points) on 4 vCPUs (AMD EPYC).", "Our DFT code, r²SCAN single point with band energies, 3 runs (8 atoms, 108 k-points): from 9 s (bands at 8 k-points) to 44 s (bands at 26 k-points) on 4 vCPUs, summing to 85 s.", "Our DFT code, HSE06 single point with band energies (8 atoms, 80 k-points, bands at 3 k-points): 2.4 min on 16 vCPUs (Intel Xeon).", "Our DFT code, r²SCAN single point with band energies (8 atoms, 108 k-points, bands at 4 k-points): 11 s on 4 vCPUs (Intel Xeon).", "Our DFT code, r²SCAN DFPT Γ-point phonons, permittivity and Born charges with their ground state (8 atoms, 108 k-points, further k-points of its own for the field's response): 53 s on 16 vCPUs (Intel Xeon).", "pydefect, finite-size charge corrections, 12 runs: 2 to 3 s each on 4 vCPUs (AMD EPYC), summing to 26 s.", "Its runs, timed or not, include those on the perfect crystal, and the semilocal search for the defect's structures."]}}